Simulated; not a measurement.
{"formula": "K2Mg(NH2)4", "space_group": "P2_1/c", "property": "Seebeck coefficient against doping and temperature", "of": {"carriers": "holes"}, "method": {"name": "Boltzmann equation at a constant relaxation time, on r²SCAN's bands with spin–orbit coupling", "program": "The DFT code and BoltzTraP2 26.3.1", "known_error": "In our only tests with gaps over 1 eV in r²SCAN, on three oxides and TiCoSb, whose gaps reach 2.2 eV, it fell short of all 14 measured coefficients, typically by a third. Our checks add no k-points between the lines that a note describes, so a value can occasionally be off by several times what they show, above all where many bands cross near an edge, as in a supercell."}, "notes": ["Each mass is that of one parabolic band with as many holes and the same conductivity or Seebeck coefficient.", "While one sign of carrier conducts, the coefficient depends on how the relaxation time changes with energy, and not on its length. The second set of values has scattering in proportion to the density of states, which in doped crystals missed measurements by more, nearly always falling short, and sometimes had the wrong sign.", "Doping only moves the Fermi level in the static crystal's bands, which is crude at 10²¹ per cm³. Phonon drag and polarons are left out, and whether the crystal can be so doped or so heated isn't calculated.", "The remaining notes are on the crystal's structure and ground state.", "The gap in r²SCAN is typically 20 to 30% too narrow, by our tests."], "caution": "Some of these results are doubtful; see the notes after them.", "values": {"net_doping_per_cm3": [1e+18, 1e+19, 1e+20, 1e+21], "seebeck_coefficient_microvolt_per_K": {"300 K": [777, 579, 380, 179], "600 K": [804, 605, 406, 203], "900 K": [816, 617, 418, 215]}, "seebeck_coefficient_with_scattering_by_density_of_states_microvolt_per_K": {"300 K": [769, 571, 373, 180], "600 K": [815, 617, 418, 218], "900 K": [828, 630, 431, 229]}, "seebeck_coefficient_by_axis_microvolt_per_K": {"best conducting": {"300 K": [778, 579, 381, 179], "600 K": [803, 604, 406, 202], "900 K": [813, 614, 416, 212]}, "second": {"300 K": [766, 568, 370, 178], "600 K": [809, 610, 412, 211], "900 K": [836, 638, 439, 240]}, "third": {"300 K": [774, 576, 378, 183], "600 K": [820, 622, 423, 223], "900 K": [862, 663, 465, 268]}}, "conductivity_over_relaxation_time_1e18_per_ohm_m_s": {"300 K": [0.0029, 0.029, 0.29, 2.6], "600 K": [0.0019, 0.019, 0.19, 1.7], "900 K": [0.0014, 0.014, 0.14, 1.3]}, "conductivity_over_relaxation_time_by_axis_1e18_per_ohm_m_s": {"best conducting": {"300 K": [0.008, 0.08, 0.79, 7.4], "600 K": [0.0052, 0.052, 0.51, 4.8], "900 K": [0.0038, 0.037, 0.37, 3.5]}, "second": {"300 K": [0.00047, 0.0047, 0.046, 0.41], "600 K": [0.0003, 0.003, 0.03, 0.28], "900 K": [0.00023, 0.0023, 0.023, 0.22]}, "third": {"300 K": [0.0002, 0.002, 0.02, 0.18], "600 K": [0.00014, 0.0014, 0.014, 0.13], "900 K": [0.00011, 0.0011, 0.011, 0.11]}}, "fermi_level_below_the_valence_band_top_eV": {"300 K": [-0.18, -0.12, -0.06, 0.0], "600 K": [-0.41, -0.29, -0.17, -0.05], "900 K": [-0.65, -0.47, -0.29, -0.11]}, "conductivity_mass_in_electron_masses": {"300 K": [9.8, 9.8, 9.8, 11], "600 K": [15, 15, 15, 16], "900 K": [21, 21, 21, 22]}, "seebeck_mass_in_electron_masses": {"300 K": [9.0, 9.0, 8.9, 8.0], "600 K": [5.5, 5.5, 5.5, 4.9], "900 K": [4.0, 4.0, 4.0, 3.7]}, "highest_power_factor_over_relaxation_time_1e10_W_per_m_K2_s": {"300 K": 8.5, "600 K": 7.2, "900 K": 5.9}, "doping_at_that_power_factor_per_cm3": {"300 K": 9e+20, "600 K": 1e+21, "900 K": 1e+21}, "seebeck_coefficient_at_that_power_factor_microvolt_per_K": {"300 K": 189, "600 K": 203, "900 K": 215}, "gap_of_these_bands_eV": 3.07}, "structure": {"cell": {"a": 7.34, "b": 6.941, "c": 13.411, "beta": 104.22}, "sites": [["K", "4e", 0.0867, 0.1328, 0.3935], ["K", "4e", 0.4116, 0.6531, 0.1035], ["Mg", "4e", 0.2052, 0.2048, 0.1528], ["N", "4e", 0.0666, 0.7264, 0.4418], ["N", "4e", 0.2704, 0.5385, 0.7422], ["N", "4e", 0.2323, 0.0553, 0.7464], ["N", "4e", 0.3865, 0.2437, 0.0555], ["H", "4e", 0.1029, 0.6082, 0.4877], ["H", "4e", 0.192, 0.657, 0.7476], ["H", "4e", 0.1637, 0.7248, 0.3988], ["H", "4e", 0.134, 0.0196, 0.7853], ["H", "4e", 0.402, 0.5945, 0.7541], ["H", "4e", 0.3841, 0.119, 0.0145], ["H", "4e", 0.3527, 0.005, 0.7943], ["H", "4e", 0.4774, 0.75, 0.4022]], "relaxed_in": "r²SCAN", "starting_structure": "a calculated one from the Materials Project"}, "ground_state": {"method": "r²SCAN", "program": "dft", "energy_above_hull_meV_per_atom": 0, "magnetic_order": "none"}, "notes_on_the_results": {"notes": ["The holes are so heavy that they may hop rather than move in bands, which the calculation assumes.", "The bands have a gap of 3.07 eV, against a gap of 3.07 eV without spin–orbit coupling.", "The sums count the calculated bands' states within 1.2 eV of the band edges, with BoltzTraP2's limit on the Fermi function's argument (fd._FD_XMAX) set to 60. For the second set, our script finds the mean squared velocity at each energy in bins of 0.005 meV, on up to eight randomly shifted k-meshes.", "BoltzTraP2 interpolated the bands from 554 k-points that symmetry leaves distinct, and misses further points near the edges by about 1 meV. The crystal's lattice planes lie up to 13.0 Å apart, so each k-point near a band edge was put on a line of 16 across the zone, at right angles to those planes. As a check, the sums were repeated with lines of half as many, and with a Fourier series that is smoother from one line to the next, each time with other random shifts. That changes the given tables of Seebeck coefficients and conductivities by 3% or less, with a coefficient's size taken as at least 86 μV/K and at most 500.", "The values without an axis are for grains of all orientations side by side. In so low a symmetry the axes are the conductivity's principal ones, which are found anew at each doping and temperature. It can conduct under 5% as well along the third as it does at best, so the coefficient there is of little use.", "The highest power factor is sought among the dopings of 10¹⁷ to 10²¹ per cm³ that give the coefficient the carriers' own sign, and leave the Fermi level within 0.5 eV of the gap. At 600 and 900 K it is still rising at one of those limits."]}, "run_times": {"this_property": ["r²SCAN+SOC single point with band energies, 3 runs (60 atoms, 18 k-points): from 54 s (bands at 22 k-points) to 2.7 min (bands at 78 k-points) on 16 vCPUs (Intel Xeon), summing to 4.7 min.", "r²SCAN+SOC single point with band energies, 3 runs (60 atoms, 18 k-points, bands at 147 k-points): 5.6 to 6.9 min each on 16 vCPUs (Intel Xeon), summing to 18 min.", "BoltzTraP2, band interpolation and Boltzmann transport, 3 runs (60 atoms, 18 bands): from 11 s (280 irreducible k-points) to 15 s (554 irreducible k-points) on 4 vCPUs (Intel Xeon), summing to 41 s.", "Together these used 6.1 vCPU-hours."]}}